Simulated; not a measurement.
{"formula": "C14H8Br2S2", "space_group": "C2/c", "property": "orbital make-up of the electronic states", "method": {"name": "r²SCAN+rVV10, with Löwdin's projections of the states", "program": "our DFT code", "known_error": "In our tests on 61 crystals, our DFT code and VASP agreed within 0.05 eV on a centre and 1 point on a share nine times in ten, but another choice of orbitals often changes a share by 10 to 60% of itself, and typically moves a centre by 0.1 eV, or by 0.3 for an early metal's d and 0.7 for a metal's p."}, "notes": ["Our DFT code projects the states on free atoms' orbitals, made orthogonal by Löwdin's method, and our own script averages over energy, so counts and shares are approximate.", "A shell's centre is the mean energy of the middle 80% of its filled states, over all its element's atoms, and its marks are the means around their 10% and 90% points. Its count includes its share of the bonds, so a formally empty shell has one too.", "Energies are from the valence-band top, and states are counted down to −12 eV, or −17 for C 2p, S 3p and Br 4p. A shell may have gaps between its marks, so its centre is a mean and needn't be a level. Weight in a distant band can pull a mark far out, and the centre too.", "The shares of the highest filled and the lowest empty state are means over any states that are degenerate with them. Those within 0.3 eV can differ, since a flatter band nearby can outweigh that state.", "The rest of the states lies in shells that aren't named, such as most elements' outer s, or in no orbital, as between the atoms.", "These states are calculated without spin–orbit coupling, which would split Br 4p.", "The remaining notes are on the crystal's structure and ground state.", "In a crystal of molecules, the gap in r²SCAN+rVV10 was typically 35 to 45% narrower than by G₀W₀ in our tests."], "values": {"filled_shells": {"C 2p": {"electrons_per_atom": 3.0, "centre_eV": null, "lower_mark_eV": null, "upper_mark_eV": -1.7}, "H 1s": {"electrons_per_atom": 0.7, "centre_eV": -6.29, "lower_mark_eV": -10.1, "upper_mark_eV": -3.7}, "S 3p": {"electrons_per_atom": 4.0, "centre_eV": -3.21, "lower_mark_eV": null, "upper_mark_eV": -0.3}, "Br 4p": {"electrons_per_atom": 5.1, "centre_eV": -3.06, "lower_mark_eV": -6.2, "upper_mark_eV": -1.5}}, "shares_within_0.3_eV_of_the_valence_band_top_percent": {"S 3p": 56, "C 2p": 41, "Br 4p": 1, "the rest": 2}, "shares_within_0.3_eV_of_the_conduction_band_bottom_percent": {"C 2p": 69, "S 3p": 12, "Br 4p": 4, "H 1s": 4, "the rest": 12}, "shares_of_the_highest_filled_state_percent": {"S 3p": 58, "C 2p": 40, "the rest": 1}, "shares_of_the_lowest_empty_state_percent": {"C 2p": 55, "S 3p": 19, "Br 4p": 6, "H 1s": 3, "the rest": 17}}, "structure": {"cell": {"a": 21.833, "b": 4.06, "c": 14.368, "beta": 103.54}, "sites": [["C", "8f", 0.0321, 0.1118, 0.2873], ["C", "8f", 0.0585, 0.1829, 0.6537], ["C", "8f", 0.0802, 0.0679, 0.7475], ["C", "8f", 0.0974, 0.3574, 0.6072], ["C", "8f", 0.1425, 0.1294, 0.7932], ["C", "8f", 0.1594, 0.416, 0.6555], ["C", "8f", 0.1824, 0.3039, 0.7487], ["H", "8f", 0.0477, 0.3625, 0.3077], ["H", "8f", 0.0797, 0.4471, 0.5349], ["H", "8f", 0.19, 0.4473, 0.12], ["H", "8f", 0.2304, 0.3557, 0.7865], ["S", "8f", 0.0197, 0.0798, 0.8985], ["Br", "8f", 0.1748, 0.0305, 0.4197]], "relaxed_in": "r²SCAN+rVV10", "starting_structure": "a measured one from the Crystallography Open Database"}, "ground_state": {"method": "r²SCAN+rVV10", "program": "our DFT code", "energy_above_hull_meV_per_atom": 179, "magnetic_order": "none"}, "notes_on_the_results": {"notes": ["Part of C 2p lies far down, among the s bands, which pull its lower mark down to −12.4 eV, and can pull its centre too, which comes out at −6.02 eV, so neither is given as a value.", "Part of S 3p lies far down, among the s bands, which pull its lower mark down to −7.9 eV, so that isn't given as a value."]}, "run_times": {"this_property": ["Our DFT code, r²SCAN+rVV10 single point with density of states (52 atoms, 147 k-points, 784-point k-mesh for the density of states): 2.3 min on 16 vCPUs (AMD EPYC)."]}}